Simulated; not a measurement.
{"film": "amorphous In–Ga–Zn oxide (In:Ga:Zn = 1:2:1)", "defect": "one added H", "method": "Plane-wave PAW DFT in VASP 6.6.1, with the potentials In_d, Ga_d_GW, Zn, O and H, at 450 eV, in a periodic amorphous cell of about 72 metal atoms, made self-consistent at the one k-point (¼, ¼, ¼). Each run begins with a rough one in PBEsol, which in a charged cell gives a BRMIX warning, as it starts from neutral atoms. Every run is a single point at a structure that r²SCAN relaxed in our DFT code, in a cell that a learned potential had quenched. A defect's structure is a minimum from a search about one site. It needn't be the lowest there, nor its charge the stable one. The cell has one defect for about 100 O, and a uniform background cancels any charge. Its O are matched to the perfect film's by the least movement, which also names any vacant site, and a distance from the defect is from the nearest of that site and its H. r²SCAN and LAK are meta-GGAs, and HSE06 is a screened hybrid. A shift is a core electron's binding energy, as XPS sees it, less its element's mean in the perfect cell. An initial-state shift has no hole, and is that of the depth of r²SCAN's 1s level, for the metals too. A shift with the hole comes from the cost in total energy of taking an electron from one atom's O 1s, In 3d, Ga 2p or Zn 2p shell and out of the cell, while the valence electrons relax, without spin, and the atoms and the other core electrons are held. That cost less the 1s level's depth is set against its mean over eight O, or two atoms of that metal, drawn at random from the perfect cell, and the difference is added to the initial-state shift. A defect's cell is aligned with the perfect one on the levels of the half of the atoms that lie furthest from the defect. The atoms described are any hydroxyl's O, the nearest metal to any H on metal and, where electrons are trapped, the nearby metal or pair of metals whose spheres gain most s electrons in r²SCAN. Beside an H, those must also match the metals that hold the electrons in our DFT code. If that leaves no O or no metal, the most changed one is added, which is that within 4 Å whose 1s level the defect moves most, up or down. In, Ga and Zn count as bonded to O within 2.65, 2.35 and 2.5 Å, and to H within 2.45, 2.2 and 2.25, and H to O within 1.3.", "film's_making": "The film is modelled by 8 cubic, periodic and stoichiometric cells of 171 atoms, with no surface and no hydrogen of their own. A learned potential cooled each from a melt, at 10 K/ps from 1,900 to 700 K, at no pressure. r²SCAN relaxed the cells to zero pressure, though a cube keeps a shear stress of about 1 GPa, and aged them: it put a vacancy (neutral, and +2) or a proton at each O, or a hydride beside each metal atom, relaxed, undid that and relaxed again, and kept any form that was over 0.04 eV lower with no O–O or metal–metal bond. A wider search can still find lower ones. A sputtered or ALD film isn't made so, and its structure may differ.", "known_errors": "An initial-state shift can have the wrong sign beside a defect: in our first 450 or so defects, r²SCAN's hole added 0.4 to 1.0 eV at a hydroxyl, and took 0.3 to 1.0 eV from a metal with trapped electrons, 0.2 ± 0.1 from a hydride's metal and 0.1 ± 0.2 from an O beside a vacancy. Beside a charged defect that was alone, with no free carriers, the shifts would be roughly 0.2 eV higher for each positive charge and lower for each negative one, which can be 100% of them, and that isn't added. The few drawn atoms leave the zero of the shifts with a hole unsure by about 0.04 eV, or 8% of a shift of 0.5 eV. In five defects' cells, a cutoff of 600 eV or four k-points moved r²SCAN's shifts by at most 0.01 eV, or 2% of their mean size. Between gases, such shifts were within about 5% of those of PySCF with all electrons, though each metal had only two or three gases. No larger cell was tried, and no second code has repeated a film.", "lab_check": "Against hydroxyls' measured O 1s shifts in eight crystalline hydroxides and oxyhydroxides, r²SCAN's were 14% (0.16 eV) off on average, mostly too small, which passes our bar of 25%. LAK's and HSE06's were 12% off. In amorphous InGaZnO₄, ZnGa₂O₄ and ZnAl₂O₄, seven separations of O 1s from a metal's line, less the same in that metal's own oxide, were 92% (0.23 eV) off in r²SCAN, which misses that bar, though the sources themselves scatter by 0.1 to 0.3 eV. The shifts of metal–metal bonds in GaSe and InSe had the right sign and were 33% too small, but are too few for a test. No shift at a vacancy or a hydride was checked.", "series": "XPS shifts: added H atoms in amorphous In–Ga–Zn oxide (In:Ga:Zn = 1:2:1)", "cell": {"name": "cell 4, site 81", "atoms_with_no_defect": "In18 Ga36 Zn18 O99", "side_Å": 12.97, "film's_density_g/cm³": 5.66}, "charge": "−1", "hydrogen_is": "a hydroxyl", "atoms_within_4_Å_of_the_defect_or_described_below,_by_their_numbers_in_this_cell,_xyz_in_Å": "H 171: 0.00 0.00 0.00; O 81: -0.74 -0.41 0.55; O 96: 1.13 0.20 -1.13; Ga 26: 0.26 -1.72 1.47; In 7: -2.17 0.28 -1.14; Ga 37: 0.73 -1.38 -2.12; O 123: 1.51 1.59 1.55; O 149: -0.99 2.05 -1.46; O 105: -1.13 -1.20 -2.25; In 17: 2.75 0.39 0.29; O 150: 2.06 -1.30 1.47; Ga 20: 0.72 1.82 -2.08; In 13: -0.80 2.41 1.41; Zn 58: 0.94 0.59 3.15; O 97: -0.12 -1.12 3.21; O 138: 1.40 -2.93 -1.49; O 158: -0.13 -3.41 1.11; In 2: -2.08 -0.15 3.21; O 77: -0.79 1.56 3.46; O 118: 1.93 3.06 -1.47; O 162: -3.78 -0.94 -0.53; O 135: -3.38 2.06 -0.53", "about_this_form": ["In r²SCAN this form's highest filled level lies over the conduction edge or within 0.3 eV of it, so in a larger cell the band may take its electrons.", "Its H is bonded as at charge +1, and metals nearby trap the two further electrons. Except in Ga-rich films with no In, such forms nearly always lie over their site's form at +1 in HSE06, even with the Fermi level at the conduction edge.", "The film doesn't go back once this defect is undone, so its changes include a lasting rearrangement."], "atoms": [{"line": "O 1s of atom 81", "is": "a hydroxyl's O", "neighbours_(and_how_many_O_each_metal_has)": "Ga at 1.89 Å (4 O), In at 2.31 Å (6 O); H at 1.003 Å", "from_the_defect_Å": 1.0, "in_the_perfect_film": "Ga at 1.89 Å (4 O), In at 2.14 Å (6 O), In at 2.18 Å (5 O), In at 2.47 Å (6 O)", "moved_from_there_Å": 0.59, "initial-state_shift_in_r²SCAN_eV": 0.7, "of_which_the_change_from_the_perfect_film_eV": 0.31, "shift_with_the_hole_eV": {"r²SCAN": 1.09, "LAK": 1.22, "HSE06": 1.05}}, {"line": "In 3d of atom 13", "is": "a metal with a share of the trapped electrons", "neighbours": "O at 2.22, 2.23 and 2.45 Å; nearest metal Ga at 2.95 Å", "from_the_defect_Å": 2.9, "in_the_perfect_film": "O at 2.15, 2.15, 2.17, 2.18 and 2.18 Å; nearest metal Zn at 2.90 Å", "moved_from_there_Å": 0.5, "s_electrons_gained_in_r²SCAN": 0.36, "initial-state_shift_in_r²SCAN_eV": 0.04, "of_which_the_change_from_the_perfect_film_eV": -0.64, "shift_with_the_hole_eV": {"r²SCAN": -0.9, "LAK": -0.9, "HSE06": -1.04}}], "other_atoms_within_4_Å": {"columns": "the atom (and its neighbours), its distance from the defect in Å, its initial-state shift in r²SCAN, and the change in that from the perfect film, in eV", "rows": ["O 96 (InGa2) 1.60 0.48 0.25", "Ga 26 (4 O) 2.28 0.19 -0.03", "In 7 (6 O) 2.46 0.07 -0.18", "Ga 37 (4 O) 2.63 -0.10 0.00", "O 123 (In3Zn) 2.69 0.08 -0.18", "O 149 (InGa2, was In2Ga2) 2.70 0.07 -0.60", "O 105 (InGa2) 2.79 0.26 -0.19", "In 17 (5 O, was 6 O) 2.79 0.30 0.01", "O 150 (InGa2) 2.85 0.32 -0.07", "Ga 20 (4 O) 2.86 -0.16 -0.14", "Zn 58 (4 O) 3.34 0.11 -0.31", "O 97 (In2GaZn) 3.40 0.51 -0.07", "O 138 (Ga2Zn) 3.57 -0.63 0.01", "O 158 (InGaZn) 3.58 -0.23 0.16", "In 2 (5 O, was 6 O) 3.83 -0.01 0.04", "O 77 (In2Zn2) 3.88 -0.01 -0.33", "O 118 (Ga2Zn, was InGa2Zn) 3.90 0.09 0.09", "O 162 (In2Ga) 3.93 -0.39 -0.09", "O 135 (InGa2) 3.99 -0.27 -0.45"]}, "initial-state_shifts_in_r²SCAN_of_the_cell's_98_O_other_than_a_hydroxyl's": {"mean_change_from_the_perfect_film_of_the_12_within_4_Å_eV": -0.12, "greatest_eV": {"here": 0.79, "at_the_same_sites_in_the_perfect_film": 0.71}, "number_over_+0.8_eV": {"here": 0, "at_the_same_sites_in_the_perfect_film": 0}}, "rough_addition_to_the_shifts_beside_the_defect_if_it_were_alone,_with_no_background_or_free_carriers,_as_a_point_charge_in_the_film's_calculated_static_permittivity_eV": -0.21, "mean_seconds_for_one_hole_on_16_vCPUs,_with_the_last_two_starting_from_r²SCAN's_orbitals": {"the start in PBEsol": 270, "r²SCAN": 478, "LAK": 568, "HSE06": 2742}, "run_times": ["r²SCAN ground state, with core levels and field gradients, in VASP, 2 runs (171 to 172 atoms): 945 to 1,137 s each on 16 vCPUs (AMD EPYC).", "single points with a core hole in r²SCAN, then LAK, then HSE06, in VASP, 2 runs (172 atoms): 3,852 to 4,267 s each on 16 vCPUs (AMD EPYC, Intel Xeon).", "LAK ground state, with core levels and field gradients, in VASP (172 atoms): 1,316 s on 16 vCPUs (AMD EPYC).", "HSE06 ground state, with core levels and field gradients, in VASP (172 atoms): 3,567 s on 16 vCPUs (Intel Xeon)."]}